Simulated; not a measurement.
{"formula": "YMg11Pd", "space_group": "C2/m", "property": "surface energy and work function", "of": {"face": "(0 2 1)", "terminations": ["half a plane of Mg, with Mg at 0.59 Å and Mg3Pd at 0.98 Å beneath it as cut", "half a plane of Mg, with YMg4 at 1.53 Å beneath it as cut"]}, "method": {"name": "r²SCAN on a slab", "program": "dft", "known_error": "In our r²SCAN tests, work functions were 0.2 eV too low on average and up to 0.7 (37 faces of 16 crystals), and five elements' mean surface energies within 21% of measurement; compounds' are untested."}, "notes": ["The surface stress is rough: in our test on one face of a metal, it went from 0.8 to 1.9 N/m with the mesh and the thickness.", "The cut leaves half of one plane on each side, and a face that ends in a whole plane can have very different values.", "The cut breaks 28.0 Mg–Mg (2.91 to 3.68 Å), 11.4 Y–Mg (3.51 to 3.84 Å), 4.4 Mg–Pd (2.80 to 2.95 Å) and 1.7 Y–Pd (3.85 Å) bonds per nm², for the two new faces together.", "The slab's two sides differ, so its energy and stress are their means, and any pair of numbers is in the order of the terminations.", "The slab is bare and stoichiometric. A learned potential (PET-OMat) chose its cut and starting positions, from which r²SCAN relaxed it, with its middle held. A reconstruction may have been missed, and no other thickness was tried."], "caution": "Some of these results are doubtful; see the notes after them.", "structure": {"cell": {"a": 5.682, "b": 14.29, "c": 7.597, "beta": 110.87}, "sites": [["Y", "2a", 0, 0, 0], ["Mg", "2c", 0, 0, 0.5], ["Mg", "4e", 0.25, 0.25, 0], ["Mg", "8j", 0.0961, 0.3978, 0.2181], ["Mg", "8j", 0.1903, 0.1683, 0.359], ["Pd", "2d", 0, 0.5, 0.5]], "relaxed_in": "r²SCAN", "starting_structure": "a calculated one from the Alexandria database", "slab": {"atoms": 78, "thickness_A": 15.1, "surface_cell": {"a": 5.68, "b": 20.15, "gamma": 89.2}}}, "values": {"mean_surface_energy_J_per_m2": 0.87, "work_function_eV": [3.75, 3.74], "mean_tensile_surface_stress_averaged_over_directions_N_per_m": 0.8, "outer_atoms_move_out_from_slab_middle_A": [{"Mg": -0.16}, {"Mg": -0.35}]}, "ground_state": {"method": "r²SCAN", "program": "dft", "energy_above_hull_meV_per_atom": 20, "magnetic_order": "none"}, "notes_on_the_results": {"notes": ["Relaxing forms new Y–Pd bonds of 2.94 Å in place of severed ones.", "It moves Mg atoms by up to 1.4 Å, so the values are of a face that has rearranged, and may no longer end as it was cut.", "Another cut of this face gives 0.85 J/m², as the mean of its two sides."]}, "run_times": {"this_property": ["The learned potential PET-OMat, first guess at the structure, which DFT may not use (13 atoms): 8 s on 4 vCPUs (AMD EPYC).", "The learned potential PET-OMat, screening and relaxations of candidate slabs, 4 runs (at most 112 atoms): from 56 s (1 face) to 7.4 min (13 faces) on 16 vCPUs, summing to 11 min.", "r²SCAN relaxation in a fixed cell, 6 runs (cell with vacuum): from 29 s (26 atoms, 35 k-points, 4 steps) to 2.3 min (78 atoms, 14 k-points, 5 steps) on 16 vCPUs, summing to 6.9 min.", "r²SCAN single point, 11 runs: from 23 s (13 atoms, 10×10×10 k-mesh) to 2.0 min (78 atoms, 30 k-points, cell with vacuum) on 16 vCPUs, summing to 9.3 min.", "Together these used 7.3 vCPU-hours.", "These runs were for 6 cuts of its faces together."]}}